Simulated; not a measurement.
{"property": "migration barrier of a dopant or an impurity", "host": "Cu2O", "host_structure": "cuprite", "guest": "Sn", "defect": "interstitial Sn", "charge": 0, "unpaired_electrons": 0, "choice_of_charge": "A rough first look in r²SCAN tried the charges +4, +2 and 0, and set aside +4, for which it had no lowest form that held its carriers. This one was taken as the lowest of the rest over part of the gap. It needn't be the stable one at a given Fermi level.", "definition": "The highest point of the lowest path that was found on which the guest can travel without end in at least one direction, counted from the defect's lowest form (a form is a relaxed local minimum), at a fixed charge and spin. As for diffusion in equilibrium, the path needn't pass through that form, though a guest that starts there has to get out of it first. The guest may take a host atom's site while that atom stays beside it (within 3.3 Å for the lowest form, unless the path has a lower one, and about 4.7 Å on the way, or 0.3 Å more in the larger cell). It leaves out the energy to form the defect, and any trapping at others.", "method": "Plane-wave PAW DFT in our DFT code, on the host's r²SCAN lattice, with the supercell fixed and all atoms free. Forms were relaxed from many starts and joined by climbing-image elastic bands, in r²SCAN at 420 eV, in 96 sites with one mean-value k-point. The search then went on from its low forms and hops in 192 sites with one mean-value k-point. In all it took 222 relaxations and 221 bands in r²SCAN. r²SCAN's barrier is from single points on the deciding structures, at 520 eV with 2×2×2 k-points. HSE06's adds to each of those the change from r²SCAN to HSE06 in the 96-site cell, where both relaxed the forms and the bands. HSE06 had no search of its own. The barrier has no spin polarisation. Single points at 420 eV, with the searches' k-points, then tested the lowest form and the highest saddle against r²SCAN's triplet and, if that lay under 2.5 eV above, against a start with opposite spins. Warnings about magnetism can come from those. There is no zero-point, thermal, spin–orbit or added dispersion term.", "known_errors": "Against measured barriers of interstitials, r²SCAN missed 13 in covalent semiconductors, mostly silicon, by 0.11 eV on average (at worst 0.75 too low); 5 of H, Li and He in TiO₂, SnO₂ and In₂O₃ by 0.42 eV on average (at worst 1.15 too low); and 10 loosely measured ones, most in nitrides, by 0.43 eV on average (at worst 1.15 too low). HSE06 did about as well. None was of a halogen or in HfO₂, ZrO₂ or Al₂O₃, and a measured barrier can include trapping or be along a harder direction. The search can miss a lower form or path. A second one, with other random starts and twice the effort, moved 3 of 97 barriers by over 0.1 eV. VASP, on the same structures, came within 0.02 eV of 18 r²SCAN barriers of closed-shell defects in hosts with a gap, on average, and 0.11 at worst.", "doubts": ["Some of these results are doubtful; see the notes after them."], "migration_barrier_eV": {"r2SCAN": 0.84, "HSE06": null}, "r2SCAN_barrier_is_for_travel": "in all three dimensions", "why_null": {"HSE06": "In the smaller cell the highest point of its hop was an end that had to be held in place, so HSE06's change wasn't taken at a saddle."}, "directions": {"about": "These are r²SCAN's as relaxed, and those by extent count from form A. Directions and planes are in the conventional cell, and stand for their equivalents, which together may span more dimensions than one path does. All but the lowest had a lighter search, and so are upper bounds.", "r2SCAN_barriers_by_extent_of_travel_eV": {"in all three dimensions": 0.84}}, "path": {"about": "Structures and energies here are r²SCAN's as relaxed, before the final single points, and energies count from form A. A letter stands for all of a form's copies by symmetry, and a hop may be taken either way. Up to five of the lowest forms are listed, with those on the path. Other atoms than those named may lie well off their sites.", "forms": {"A": {"r2SCAN_energy_eV": 0.0, "is": "Sn 0.4 Å from a site of Cu, with a displaced Cu atom 2.9 Å from it. Nearest to the guest are 3 O at 2.07 to 2.27 Å."}, "B": {"r2SCAN_energy_eV": 0.13, "is": "Sn on a site of Cu, with a displaced O atom 2.0 Å from it, and a host atom on another element's site. Nearest to the guest are 1 O at 2.03 Å and 2 O at 2.26 to 2.28 Å."}, "C": {"r2SCAN_energy_eV": 0.23, "is": "Sn 0.6 Å from a site of Cu, with a displaced Cu atom 3.0 Å from it. Nearest to the guest are 1 O at 2.00 Å and 1 O at 2.26 Å."}, "D": {"r2SCAN_energy_eV": 0.29, "is": "Sn on a site of Cu, with a displaced Cu atom 2.6 Å from it. Nearest to the guest are 2 O at 2.27 to 2.38 Å, 1 Cu at 2.59 Å and 1 Cu at 2.83 Å."}, "E": {"r2SCAN_energy_eV": 0.35, "is": "Sn 0.3 Å from a site of Cu, with a displaced Cu atom 4.3 Å from it. Nearest to the guest are 2 O at 2.29 to 2.33 Å, 2 Cu at 2.57 to 2.58 Å and 1 Cu at 2.83 Å."}, "F": {"r2SCAN_energy_eV": 0.35, "is": "Sn 0.4 Å from a site of Cu, with a displaced Cu atom 2.7 Å from it. Nearest to the guest are 2 O at 2.28 to 2.29 Å and 2 Cu at 2.72 to 2.74 Å."}, "G": {"r2SCAN_energy_eV": 0.4, "is": "Sn 0.4 Å from a site of Cu, with a displaced Cu atom 4.3 Å from it. Nearest to the guest are 2 O at 2.33 to 2.39 Å, 2 Cu at 2.59 to 2.61 Å and 1 Cu at 2.87 Å."}, "H": {"r2SCAN_energy_eV": 0.4, "is": "Sn between the sites, with a displaced O atom 2.1 Å from it. Nearest to the guest are 1 O at 2.14 Å and 3 Cu at 2.52 to 2.58 Å."}, "I": {"r2SCAN_energy_eV": 0.43, "is": "Sn between the sites, with a displaced O atom 2.3 Å from it. Nearest to the guest are 1 O at 2.26 Å and 6 Cu at 2.43 to 2.78 Å."}, "J": {"r2SCAN_energy_eV": 0.54, "is": "Sn 0.7 Å from a site of Cu, with a displaced Cu atom 2.7 Å from it. Nearest to the guest are 2 O at 2.28 Å and 2 Cu at 2.72 to 2.73 Å."}, "K": {"r2SCAN_energy_eV": 0.66, "is": "Sn 0.4 Å from a site of Cu, with a displaced Cu atom 2.5 Å from it. Nearest to the guest are 2 O at 2.32 to 2.33 Å, 1 Cu at 2.49 Å and 3 Cu at 2.81 to 2.89 Å."}, "L": {"r2SCAN_energy_eV": 0.68, "is": "Sn on a site of Cu, with a displaced Cu atom 2.7 Å from it. Nearest to the guest are 2 O at 2.30 Å and 2 Cu at 2.71 Å."}, "M": {"r2SCAN_energy_eV": 0.7, "is": "Sn 0.5 Å from a site of Cu, with a displaced Cu atom 2.4 Å from it. Nearest to the guest are 1 O at 2.27 Å, 1 Cu at 2.42 Å, 1 O at 2.50 Å and 2 Cu at 2.76 to 2.78 Å."}}, "hops": [{"hop": 1, "between": ["D", "I"], "largest_moves": "Cu by 1.3 Å, Sn by 1.1 Å and Cu by 1.1 Å", "r2SCAN_energies_along_it_eV": [0.29, 0.41, 0.59, 0.64, 0.59, 0.52, 0.48]}, {"hop": 2, "between": ["M", "I"], "largest_moves": "Sn by 1.1 Å, Cu by 0.9 Å and O by 0.9 Å", "r2SCAN_energies_along_it_eV": [0.7, 0.82, 0.71, 0.61, 0.48, 0.43]}, {"hop": 3, "between": ["M", "E"], "largest_moves": "Cu by 1.1 Å, O by 1.0 Å, Cu by 0.9 Å and Sn by 0.4 Å", "r2SCAN_energies_along_it_eV": [0.7, 0.7, 0.68, 0.45, 0.37]}, {"hop": 4, "between": ["G", "E"], "largest_moves": "Cu by 1.0 Å and Cu by 0.9 Å", "r2SCAN_energies_along_it_eV": [0.4, 0.51, 0.43, 0.36, 0.35]}, {"hop": 5, "between": ["K", "G"], "largest_moves": "Cu by 0.9 Å, Cu by 0.8 Å, Cu by 0.8 Å, Cu by 0.8 Å and O by 0.7 Å", "r2SCAN_energies_along_it_eV": [0.66, 0.71, 0.66, 0.66, 0.66, 0.44, 0.4]}, {"hop": 6, "between": ["J", "K"], "largest_moves": "Cu by 1.3 Å, Cu by 1.0 Å and Sn by 1.0 Å", "r2SCAN_energies_along_it_eV": [0.54, 0.57, 0.62, 0.7, 0.79, 0.69, 0.66]}, {"hop": 7, "between": ["F", "J"], "largest_moves": "Cu by 1.0 Å", "r2SCAN_energies_along_it_eV": [0.35, 0.37, 0.48, 0.56, 0.54]}, {"hop": 8, "between": ["L", "F"], "largest_moves": "Cu by 1.1 Å", "r2SCAN_energies_along_it_eV": [0.68, 0.72, 0.56, 0.38, 0.35]}, {"hop": 9, "between": ["H", "I"], "largest_moves": "O by 1.4 Å, Cu by 1.1 Å, Cu by 1.1 Å, Cu by 1.0 Å and Sn by 1.0 Å", "r2SCAN_energies_along_it_eV": [0.4, 0.47, 0.7, 0.84, 0.63, 0.45, 0.43], "is_the_highest": true}, {"hop": 10, "between": ["H", "I"], "largest_moves": "O by 1.4 Å, Sn by 1.2 Å, Cu by 1.2 Å, Cu by 1.2 Å and Cu by 1.1 Å", "r2SCAN_energies_along_it_eV": [0.42, 0.41, 0.46, 0.69, 0.84, 0.48, 0.43]}], "a_sequence_of_hops_that_repeats": [1, 2, 3, 4, 5, 6, 7, 8, 8, 7, 6, 5, 4, 3, 2, 9, 10, 1], "at_the_highest_saddle": "Nearest to the guest are 1 O at 2.19 Å and 3 Cu at 2.45 to 2.61 Å."}, "r2SCAN_as_relaxed_by_sites_in_the_supercell_eV": {"96": 0.97, "192": 0.84, "96, for the larger cell's form and saddle": 0.97}, "structures": {"about": "The cells are the host's r²SCAN ones. The atoms are those within 4.5 Å of the guest, in Å from it, as r²SCAN relaxed them. The saddle needn't lie beside the lowest form.", "space_group": "Pn-3m (224)", "conventional_cell_ang": [[4.246, 0.0, 0.0], [0.0, 4.246, 0.0], [0.0, 0.0, 4.246]], "supercell_ang": [[8.491, 8.491, 8.491], [-8.491, 8.491, -8.491], [-8.491, 8.491, 8.491]], "lowest_form": ["Sn 0.00 0.00 0.00", "O 1.19 -1.51 -0.77", "O -0.88 -1.58 1.36", "O 1.54 1.22 -1.13", "Cu -1.94 -0.38 -1.96", "Cu 2.64 -1.27 0.28", "Cu -2.15 2.02 0.11", "Cu 0.14 1.92 2.27", "Cu 0.35 2.15 -2.14", "Cu -1.93 -0.49 2.42", "Cu -1.94 -2.61 0.27", "O -3.02 0.78 -0.99", "O -0.77 -1.52 -2.82", "Cu 2.54 0.02 -2.13", "Cu 2.54 2.15 0.08", "O -0.96 2.97 1.21", "Cu 0.29 -2.59 2.32", "Cu 0.19 -3.00 -1.83", "Cu 2.58 -0.06 2.52", "O 1.19 0.85 3.34", "Cu 1.75 -3.43 0.08", "Cu 0.18 -0.43 -3.96", "Cu 0.14 4.04 0.19", "Cu -4.07 -0.27 0.11", "O 3.89 -0.95 1.55", "O -0.98 2.97 -3.09", "Cu 0.19 -0.22 4.44", "O -2.92 0.79 3.30"], "highest_saddle": ["Sn 0.00 0.00 0.00", "O -1.77 1.25 0.34", "Cu -0.54 -0.83 -2.24", "Cu -0.43 2.21 1.17", "Cu -2.53 -0.64 0.13", "Cu 2.43 -0.86 0.97", "Cu 2.06 1.43 -1.34", "Cu -2.05 0.92 -1.78", "Cu 0.02 -2.78 0.84", "Cu 0.04 -0.74 2.89", "O 1.20 -1.90 1.99", "O 3.15 0.37 -0.27", "O 1.00 -1.95 -2.55", "O 0.91 2.43 -2.39", "O 1.08 2.78 2.06", "Cu 2.05 -2.87 -1.37", "Cu -2.27 -2.67 -1.48", "Cu -0.15 1.38 -3.54", "O -1.14 -3.63 -0.34", "Cu -0.09 3.59 -1.34", "Cu 2.08 1.51 2.96", "O -1.12 0.42 3.74", "O -3.16 -1.62 1.68", "Cu -2.32 1.59 2.91", "Cu 2.01 -0.77 -3.54", "Cu 2.06 3.68 0.80", "Cu -2.17 -2.71 2.77", "Cu 4.22 -0.65 -1.35"]}, "notes_on_the_results": {"doubts": ["The lowest form's or the saddle's largest moves, in the smaller cell and then in HSE06, add up to over 0.8 Å, so HSE06's value is less sure."]}, "warnings_in_any_run_including_those_set_aside": {"cutoff_below_recommended": "The cutoff of 420 eV is below the recommended 500 eV.", "barrier_in_doubt": "The path is highest at an end point, so it has no barrier, to the accuracy of force_tolerance.", "neb_end_point": "The last end point has a residual force of 0.218 eV/Å, so the barrier from this end point is underestimated.", "lost_moment": "An atom or the cell lost its initial magnetic moment."}, "run_times": ["a first look at one charge, with several r²SCAN relaxations side by side, in our DFT code (97 atoms): 413 s on 16 vCPUs (AMD EPYC).", "a stretch of the search, which is many r²SCAN relaxations and elastic bands, in our DFT code, 17 runs (97 to 193 atoms): 594 to 6,922 s each on 16 vCPUs (AMD EPYC).", "r²SCAN single point, in our DFT code, 2 runs (97 atoms): 31 to 34 s each on 16 vCPUs (AMD EPYC).", "r²SCAN single point, at the higher cutoff and on the finer mesh, in our DFT code, 9 runs (193 atoms): 346 to 677 s each on 16 vCPUs (Intel Xeon).", "relaxations in r²SCAN and then in HSE06, in our DFT code, 2 runs (97 atoms): 255 to 266 s each on 16 vCPUs (Intel Xeon).", "elastic bands in r²SCAN and then in HSE06, with their ends' relaxations, in our DFT code, 7 runs (97 atoms): 952 to 2,811 s each on 16 vCPUs (AMD EPYC, Intel Xeon).", "HSE06 single point, in our DFT code (97 atoms): 278 s on 16 vCPUs (Intel Xeon).", "r²SCAN single points that test a closed shell against spin-polarised states, in our DFT code (193 atoms): 675 s on 16 vCPUs (Intel Xeon).", "r²SCAN and HSE06 single points that test a closed shell against spin-polarised states, in our DFT code, 2 runs (97 atoms): 760 to 837 s each on 16 vCPUs (Intel Xeon)."]}